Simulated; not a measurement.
{"formula": "CuBr", "space_group": "F-43m", "property": "relaxed structure and ground state", "method": {"name": "MS2", "program": "VASP 6.6.1", "in_general": "The crystal is relaxed with density functional theory in VASP, a plane-wave PAW code, using MS2, a meta-GGA functional, with spin. DFT starts from a learned potential's guess (PET-MAD or PET-OMat) where that lies near the starting structure, and from the starting structure too where the guess goes far. A few collinear magnetic orders are tried wherever a moment survives, and the relaxation keeps the starting symmetry unless such an order lowers it. All this is at 0 K, for perfectly ordered crystals, without zero-point energy, spin–orbit coupling, a Hubbard U or long-range dispersion forces. VASP gives the energies, forces and stresses, and our own optimiser moves the atoms and the cell, with the stress corrected for the finite cutoff. In our tests, runs on one structure settled in states up to 0.17 eV per atom apart, and volumes were up to 8% too small."}, "values": {"volume_Å3_per_atom": 22.45, "density_g_per_cm3": 5.3, "formation_energy_eV_per_atom": -0.102, "band_gap_eV": 0.64, "least_direct_gap_eV": 0.64, "magnetic_order": "none"}, "structure": {"cell": {"a": 5.642}, "sites": [["Cu", "4a", 0, 0, 0], ["Br", "4c", 0.25, 0.25, 0.25]], "relaxed_in": "MS2", "starting_structure": "a measured one from the Crystallography Open Database", "before_relaxation": {"space_group": "F-43m", "cell": {"a": 5.695}, "sites": [["Cu", "4a", 0, 0, 0], ["Br", "4c", 0.25, 0.25, 0.25]]}}, "measured": ["Measured at an unlisted temperature: a = 5.695 Å (Hull and Keen, Physical Review B, 1994; COD 9013929). The relaxed volume is 2.8% smaller."], "notes_on_the_results": {"notes": ["Relaxed CuBr: space group F-43m, 2 atoms in the primitive cell, 22.45 Å³ per atom, 5.30 g/cm³", "Neighbours: Cu has 4 Br at 2.44 Å [CuBr₄ tetrahedron]. Br has 4 Cu at 2.44 Å. The shortest Cu–Cu distance is 3.99 Å.", "Formation energy: −0.102 eV per atom, from fcc Cu (space group Fm-3m) and solid Br₂ (space group Cmce).", "Magnetism: no moments. No lower state came from starting with parallel or opposed spins.", "Band gap (MS2): 0.64 eV, direct, at Γ."]}, "run_times": {"this_calculation": ["VASP, MS2 single point, 5 runs: from 19 s (2 atoms, 6×6×6 k-mesh, light settings) to 1.8 min (4 atoms, 108 k-points, spin-polarised, light settings) on 4 vCPUs, summing to 4.7 min.", "The learned potential PET-OMat, finite-difference Hessian to precondition DFT's relaxation (2 atoms): 9 s on 4 vCPUs (AMD EPYC).", "VASP, MS2 relaxation (2 atoms, 6×6×6 k-mesh, 3 steps): 2.0 min on 4 vCPUs (AMD EPYC).", "VASP, MS2 single point with band energies (2 atoms, 432 k-points, bands at 110 k-points): 2.4 min on 4 vCPUs (AMD EPYC).", "Together these used 37 vCPU-minutes."]}}